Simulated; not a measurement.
{"film": "amorphous AlN", "guest": "Tl", "charge": "+1", "method": "Plane-wave PAW DFT in our DFT code, at Γ, in fixed periodic cells with one added atom of the guest. Many starts were proposed by a learned potential, and r²SCAN found every structure here, with a cutoff of 330 eV, coarse grids and a held total spin. Energies are single points at those structures, with a free spin and the program's search for lower electronic states, in r²SCAN, r²SCAN+rVV10 and PBEsol at 570 eV, and in HSE06 and DD-PBE0 at 510 eV. (The cutoffs are smooth, and the program's warnings quote their upper ends, 10% higher.) Another method may prefer another site, spin or path than r²SCAN's. DD-PBE0 is PBE0 with 1/ε∞ of exact exchange, here 0.23. A full shell with a wide gap was tested for a magnetic state only in r²SCAN. There is no spin–orbit coupling, and no thermal or zero-point term. A cell's highest filled and lowest empty Kohn–Sham levels are given where they lie at the guest, shifted for its images, which can put them outside the gap.", "cells": "The film is modelled by 6 periodic cells, with no surface, which were chosen from 12 for a low energy and a wide gap. First the learned potential PET-MAD-S 1.6 quenched them from the melt at a median rate of about 100 K/ps, with springs to keep hot anions from pairing. r²SCAN, in an earlier build of our DFT code, then aged each by keeping whichever of over 100 local disturbances lowered it, and r²SCAN+rVV10 relaxed it to zero stress. This record uses 3 of them.", "check_against_measurements": "This film and charge haven't been checked. In the method's main check, which it missed, singly charged ions' barriers in SiO₂ and As₂Se₃ were about a quarter too low. Six looser comparisons were from 56% too low to 31% too high, and four disputed or doubtful measurements were missed by factors of 2 to 9.", "known_errors": "Cells' barriers scatter by a median 21% of their mean. A missed chain leaves a barrier too high, and a missed site too low. Searched twice as hard from another seed, 11 barriers under 2.8 eV moved by a mean of 7% (37% at worst). Higher ones are usually too high: 11 moved by a mean of 12% (39% at worst), mostly downwards. The RPA, at r²SCAN's structures, differed from 113 full shells' barriers by a mean of 4%, and VASP's r²SCAN from 14 barriers by 1%. In cells four times as large, 9 barriers at charge +1 moved by a mean of 1.4%, and 3 other saddles weren't found again. Real films have rarer and deeper traps, and other defects, than a few small cells do.", "film_alone": {"atoms_in_a_cell": {"Al": 54, "N": 54}, "density_g_per_cm3": 3.11, "r²SCAN_permittivity_at_Γ_as_a_median_of_three_cells": {"static": 9.71, "optical": 4.26}, "gap_at_Γ_eV": {"r²SCAN": 2.81, "r²SCAN+rVV10": 2.77, "PBEsol": 2.27, "HSE06": 3.54, "DD-PBE0": 4.12}}, "definitions": "A cell's barrier is the highest top on the lowest chain of hops found that takes the guest from its lowest site to a site at least 10 Å away, and counts from the lowest site. The search, in r²SCAN, pulled the guest from the low sites in many directions, ran elastic bands between some of them, converged the saddles that mattered, and relaxed to both sides of each. The other methods were run only at the first site and r²SCAN's one or two highest tops, so they can miss their own highest. It's that atom's own barrier, with no field and no other defect. The charge is the whole cell's, and the barrier has no correction for its images. The film's strain energy is that of its atoms as they stand, with the guest taken away, over the untouched film. Its lasting change compares the last site with the first, each emptied and relaxed. Two of the film's atoms count as bonded up to 0.33 Å over their covalent radii's sum, unless both are Si, Ge, B or P and they share two or more N, O or C neighbours. A bond is listed as broken or made only if their distance also changes by over 0.5 Å, and a metal's contacts with metals, Si or Ge aren't listed.", "this_charge's_mean_energy_over_the_stablest_at_mid-gap_eV": {"r²SCAN": 0.0, "HSE06": 0.0}, "mean_barrier_eV": {"r²SCAN": 4.35, "r²SCAN+rVV10": 4.38, "PBEsol": 4.14, "HSE06": 4.35, "DD-PBE0": 4.36}, "methods_spread_percent_of_r²SCAN's": 6, "methods_agree_on_the_cells'_order": true, "rates": {"about": "log₁₀ of the rate a second of such a move, from each method's mean barrier, with an assumed prefactor of 10¹³ a second, no field, and the film and the charge unchanged. An error of 0.2 eV is 1.5 powers of ten at 400 °C.", "100 °C": {"r²SCAN": -45.8, "r²SCAN+rVV10": -46.2, "PBEsol": -42.9, "HSE06": -45.8, "DD-PBE0": -45.9, "r²SCAN's_slowest_and_fastest_cells": [-53.1, -35.2]}, "400 °C": {"r²SCAN": -19.6, "r²SCAN+rVV10": -19.8, "PBEsol": -18.0, "HSE06": -19.6, "DD-PBE0": -19.6, "r²SCAN's_slowest_and_fastest_cells": [-23.7, -13.7]}}, "by_cell": {"cell 1": {"search": "7 paths that a learned potential proposed, 272 pulls and 10 bands met 86 sites and 40 converged saddles, in 9,970 force calls, of which the last 5,216 gained little or nothing.", "barrier_eV": {"r²SCAN+rVV10": 4.87, "PBEsol": 4.48, "HSE06": 4.99, "DD-PBE0": 4.98}, "r²SCAN": {"lowest_site": {"film's_bonds_changed": {"broken": {"Al–N": 4}, "made": {"Al–N": 5}}, "neighbours_Å": "N 2.23, N 2.31, Al 2.60, Al 3.11, Al 3.23", "guest's_Bader_charge_e": 0.33, "cell's_moment_μB": 0, "lowest_empty_level": {"over_the_film's_valence_edge_eV": 2.46, "share_on_the_guest": 0.34}, "film's_strain_energy_eV": 3.27, "atoms_within_3.6_Å_of_the_guest_xyz": "N 1.84 -1.05 0.69; N -1.69 -0.39 1.52; Al -0.01 2.45 -0.86; Al -2.51 -1.49 0.29; Al 1.65 -0.62 2.41; Al 0.60 -1.05 -2.86; N -2.81 -0.66 -1.39; N -1.78 2.38 -1.22; Al -2.18 0.87 -2.22; N -1.35 -2.98 0.17; Al 2.18 -2.53 -0.38; N 0.64 3.24 0.62; N -0.78 0.16 -3.32; N 1.09 -2.61 -1.93; N 0.35 -1.93 2.85; Al 3.45 -0.29 0.26; Al 2.35 2.41 1.00; N 2.22 1.20 2.51; Al 0.07 -3.25 1.51; Al -2.42 1.02 2.46"}, "highest_top": {"distance_from_the_lowest_site_Å": 7.0, "film's_bonds_changed_since_then": {"broken": {"Al–N": 9}, "made": {"Al–N": 5}}, "neighbours_Å": "N 2.26, N 2.32, N 2.37, Al 2.48, Al 2.56, N 2.61, N 2.76, Al 2.83", "guest's_Bader_charge_e": 0.29, "cell's_moment_μB": 0, "highest_filled_level": {"over_the_film's_valence_edge_eV": 1.38, "share_on_the_guest": 0.18}, "film's_strain_energy_eV": 4.4, "atoms_within_3.6_Å_of_the_guest_xyz": "N 0.97 -1.86 -0.83; N 1.83 0.91 -1.10; N -1.98 -0.94 -0.91; Al 0.25 2.37 0.70; Al -1.22 -2.15 0.67; N 0.58 1.34 2.16; N -1.36 2.39 -0.18; N 0.38 -1.93 1.94; Al -2.57 0.82 -0.63; Al 1.35 -0.32 2.47; Al 1.81 -0.76 -2.04; Al 1.85 -2.28 0.72; Al -1.23 -1.15 -2.57; N 2.75 -0.74 1.23; Al 3.10 0.81 0.25; Al -2.68 -0.11 2.24"}, "hops": [{"top_eV": 3.54, "neighbours_at_the_top_Å": "N 2.15, N 2.50, Al 2.71, Al 2.88, Al 2.93, Al 3.15", "next_site_eV": 3.32, "neighbours_there_Å": "N 2.10, N 2.50, Al 2.59, Al 2.62, Al 3.12", "guest_moves_Å": 1.8, "film's_largest_move_Å": 2.5, "lesser_sites_passed": 3}, {"top_eV": 3.63, "neighbours_at_the_top_Å": "N 2.12, Al 2.55, N 2.56, Al 2.59, Al 2.60, Al 3.06, Al 3.19", "next_site_eV": 1.49, "neighbours_there_Å": "N 2.31, N 2.53, N 2.67, Al 2.73, Al 2.74, Al 2.90, Al 3.15", "guest_moves_Å": 3.3, "film's_largest_move_Å": 1.4, "lesser_sites_passed": 1}, {"top_eV": 4.45, "neighbours_at_the_top_Å": "N 2.31, N 2.33, N 2.51, Al 2.58, Al 2.59, Al 2.81", "next_site_eV": 3.8, "neighbours_there_Å": "N 2.25, N 2.29, N 2.39, Al 2.41, Al 2.93", "guest_moves_Å": 2.6, "film's_largest_move_Å": 1.4}, {"neighbours_at_the_top_Å": "N 2.26, N 2.32, N 2.37, Al 2.48, Al 2.56, N 2.61, N 2.76, Al 2.83", "next_site_eV": 2.82, "neighbours_there_Å": "N 2.51, Al 2.58, N 2.59, N 2.66, Al 2.75, Al 2.75, Al 2.82, Al 3.06, Al 3.07, Al 3.17", "guest_moves_Å": 2.9, "film's_largest_move_Å": 1.6}, {"top_eV": 3.64, "neighbours_at_the_top_Å": "N 2.51, N 2.55, Al 2.59, Al 2.74, N 2.75, Al 2.80, Al 2.82", "next_site_eV": 3.32, "neighbours_there_Å": "N 2.52, N 2.53, Al 2.62, N 2.65, Al 2.71, Al 2.78, Al 2.93", "guest_moves_Å": 0.5, "film's_largest_move_Å": 0.9}, {"top_eV": 4.41, "neighbours_at_the_top_Å": "N 2.24, N 2.49, Al 2.54, Al 2.63, Al 2.68, Al 2.69, Al 2.82, Al 3.12", "next_site_eV": 3.95, "neighbours_there_Å": "N 2.20, Al 2.53, N 2.53, Al 2.61, Al 2.65, Al 2.73, Al 2.96", "guest_moves_Å": 2.1, "film's_largest_move_Å": 1.6, "lesser_sites_passed": 2}], "film's_bonds_changed_at_the_end": {"broken": {"Al–N": 5}, "made": {"Al–N": 3}}, "lasting_change_in_the_film_eV": -0.07}}, "cell 2": {"search": "5 paths that a learned potential proposed, 466 pulls and 21 bands met 90 sites and 36 converged saddles, in 12,073 force calls, of which the last 4,679 gained little or nothing.", "barrier_eV": {"r²SCAN": 3.57, "r²SCAN+rVV10": 3.68, "PBEsol": 3.59, "HSE06": 3.5, "DD-PBE0": 3.53}, "r²SCAN": {"lowest_site": {"film's_bonds_changed": {"broken": {"Al–N": 7}, "made": {"Al–N": 7}}, "neighbours_Å": "N 2.53, N 2.67, Al 2.81, Al 2.82, Al 2.98, Al 3.19", "guest's_Bader_charge_e": 0.44, "cell's_moment_μB": 0, "film's_strain_energy_eV": 0.66, "atoms_within_3.6_Å_of_the_guest_xyz": "N 0.82 -2.20 0.92; N -0.67 0.85 -2.44; N 1.56 -1.22 -1.96; N 2.78 0.07 0.44; Al 1.80 1.23 1.78; Al -0.84 -2.65 -0.45; N -0.07 2.05 2.14; Al 0.30 2.37 -1.79; Al 0.06 -0.89 -2.88; N -2.61 1.10 1.10; N -2.29 -1.94 0.50; Al 2.69 0.14 -1.47; Al -1.40 2.71 0.92; Al 0.71 -1.44 2.76; Al -1.51 0.93 2.76; Al -3.28 -0.38 0.07; N 2.11 2.00 -1.64; N -1.04 -0.84 3.11; N -1.22 -2.15 -2.31; Al 2.81 -1.75 0.81; Al -2.42 1.59 -2.07; N -0.72 3.43 -0.72"}, "highest_top": {"distance_from_the_lowest_site_Å": 3.1, "film's_bonds_changed_since_then": {"broken": {"Al–N": 10}, "made": {"Al–N": 11}}, "neighbours_Å": "N 2.27, N 2.47, Al 2.53, N 2.63, N 2.68, Al 2.75, Al 2.86, Al 2.89", "guest's_Bader_charge_e": 0.34, "cell's_moment_μB": 0, "highest_filled_level": {"over_the_film's_valence_edge_eV": 0.6, "share_on_the_guest": 0.24}, "film's_strain_energy_eV": 3.2, "atoms_within_3.6_Å_of_the_guest_xyz": "N 0.08 -1.95 -1.15; N -1.44 0.83 -1.82; Al 0.94 2.22 0.76; N 1.14 1.02 2.13; N 1.41 2.02 -1.07; Al -1.19 -0.90 -2.31; Al -0.45 -2.72 0.38; N -2.15 -1.66 0.61; Al 1.02 -0.74 2.56; Al -2.88 -0.04 0.25; Al -0.14 2.13 -2.14; N -2.34 1.35 1.42; N 0.07 -2.32 2.11; Al 2.85 0.65 -1.47; N 3.39 0.18 0.34"}, "hops": [{"top_eV": 2.91, "neighbours_at_the_top_Å": "N 2.20, Al 2.36, N 2.43, N 2.52", "next_site_eV": 1.75, "neighbours_there_Å": "N 2.12, N 2.36, Al 2.37", "guest_moves_Å": 1.8, "film's_largest_move_Å": 2.7, "lesser_sites_passed": 5}, {"top_eV": 2.91, "neighbours_at_the_top_Å": "N 2.15, N 2.32, Al 2.42", "next_site_eV": 1.81, "neighbours_there_Å": "N 2.29, N 2.35, N 2.48, Al 2.54", "guest_moves_Å": 0.9, "film's_largest_move_Å": 1.8}, {"top_eV": 3.57, "neighbours_at_the_top_Å": "N 2.27, N 2.47, Al 2.53, N 2.63, N 2.68, Al 2.75, Al 2.86, Al 2.89", "next_site_eV": 2.43, "neighbours_there_Å": "N 2.26, Al 2.55, N 2.56, Al 2.59, Al 2.92", "guest_moves_Å": 5.0, "film's_largest_move_Å": 1.5, "lesser_sites_passed": 5}, {"top_eV": 3.53, "neighbours_at_the_top_Å": "Al 2.46, N 2.51, Al 2.56, N 2.57, N 2.69, N 2.70, Al 2.79, Al 2.85, Al 3.02", "next_site_eV": 1.43, "neighbours_there_Å": "N 2.27, N 2.39, Al 2.64, Al 2.73, Al 2.96", "guest_moves_Å": 1.2, "film's_largest_move_Å": 2.0, "lesser_sites_passed": 3}, {"top_eV": 3.23, "neighbours_at_the_top_Å": "N 2.25, N 2.46, Al 2.57, Al 2.59, N 2.68", "next_site_eV": 0.37, "neighbours_there_Å": "N 2.55, N 2.66, N 2.75, Al 2.77, Al 2.79, Al 2.80, Al 2.85, Al 3.00", "guest_moves_Å": 3.5, "film's_largest_move_Å": 1.3, "lesser_sites_passed": 1}, {"top_eV": 2.36, "neighbours_at_the_top_Å": "N 2.27, Al 2.45, Al 2.56, N 2.60, N 2.67, Al 2.88", "next_site_eV": 1.92, "neighbours_there_Å": "N 2.39, N 2.57, Al 2.59, N 2.60, Al 2.62", "guest_moves_Å": 3.5, "film's_largest_move_Å": 2.2, "lesser_sites_passed": 1}], "film's_bonds_changed_at_the_end": {"broken": {"Al–N": 15}, "made": {"Al–N": 14}}, "lasting_change_in_the_film_eV": 1.64}}, "cell 3": {"search": "5 paths that a learned potential proposed, 225 pulls and 10 bands met 97 sites and 31 converged saddles, in 8,746 force calls, of which the last 4,711 gained little or nothing.", "barrier_eV": {"r²SCAN": 4.58, "r²SCAN+rVV10": 4.6, "PBEsol": 4.34, "HSE06": 4.57, "DD-PBE0": 4.57}, "r²SCAN": {"lowest_site": {"film's_bonds_changed": {"made": {"Al–N": 1}}, "neighbours_Å": "N 2.41, N 2.67, N 2.75, Al 2.79, Al 2.88, Al 2.98, Al 3.04", "guest's_Bader_charge_e": 0.4, "cell's_moment_μB": 0, "film's_strain_energy_eV": 0.82, "atoms_within_3.6_Å_of_the_guest_xyz": "N -2.06 -1.02 -0.73; N -1.10 -1.11 2.17; N 2.59 0.34 -0.88; Al -0.62 2.69 0.40; Al 1.43 1.40 -2.07; Al -1.79 -2.14 0.77; Al -0.75 -0.72 -2.79; N 1.98 -0.88 2.08; Al 0.48 -2.10 2.10; N -2.11 2.06 -0.69; N -0.51 2.04 2.20; Al 1.09 1.13 2.60; N 0.87 2.79 -0.85; Al 2.32 -1.50 -1.34; Al 3.05 0.28 0.90; Al -1.79 0.56 2.62; N -0.17 1.01 -3.08; Al -3.18 0.55 -0.36; N 0.80 -1.80 -2.73; N -0.23 -3.33 0.93; N 2.40 1.91 1.61"}, "highest_top": {"distance_from_the_lowest_site_Å": 7.3, "film's_bonds_changed_since_then": {"broken": {"Al–N": 4}, "made": {"Al–N": 4}}, "neighbours_Å": "N 2.35, N 2.37, Al 2.49, Al 2.73, N 2.76", "guest's_Bader_charge_e": 0.29, "cell's_moment_μB": 0, "highest_filled_level": {"over_the_film's_valence_edge_eV": 0.17, "share_on_the_guest": 0.18}, "lowest_empty_level": {"over_the_film's_valence_edge_eV": 2.14, "share_on_the_guest": 0.3}, "film's_strain_energy_eV": 5.95, "atoms_within_3.6_Å_of_the_guest_xyz": "N 0.52 -1.69 1.54; N 0.31 -0.34 -2.32; Al -1.18 2.18 0.28; Al -1.54 -2.24 0.26; N 0.48 2.51 1.04; N -2.53 1.07 0.93; Al 1.79 -1.40 -1.95; Al 2.38 -1.06 1.50; N 2.91 -1.14 -0.32; Al 0.34 1.42 -2.83; N -1.94 -1.99 -1.61; Al 2.31 1.97 1.08; N -0.25 2.88 -1.65; Al -1.63 -0.46 -2.95; N 1.11 -2.99 -1.24; Al 0.75 -3.32 0.60; Al -0.43 -1.50 3.17"}, "hops": [{"top_eV": 3.97, "neighbours_at_the_top_Å": "N 2.42, Al 2.49, N 2.54, N 2.58, N 2.60, Al 2.68, Al 2.70", "next_site_eV": 2.44, "neighbours_there_Å": "N 2.21, N 2.29, Al 2.53, Al 2.58, N 2.65, Al 3.13", "guest_moves_Å": 4.0, "film's_largest_move_Å": 1.7, "lesser_sites_passed": 2}, {"top_eV": 4.02, "neighbours_at_the_top_Å": "N 2.25, N 2.40, Al 2.42, N 2.45, N 2.47, Al 2.67", "next_site_eV": 2.06, "neighbours_there_Å": "N 2.46, Al 2.66, N 2.67, N 2.69, Al 2.87, Al 2.90, Al 2.93", "guest_moves_Å": 2.2, "film's_largest_move_Å": 1.8, "lesser_sites_passed": 4}, {"top_eV": 3.93, "neighbours_at_the_top_Å": "N 2.31, Al 2.60, N 2.60, N 2.63, Al 2.64, Al 2.81, Al 2.85, Al 2.94", "next_site_eV": 1.49, "neighbours_there_Å": "N 2.35, N 2.60, N 2.64, N 2.70, Al 2.73, Al 2.85", "guest_moves_Å": 3.0, "film's_largest_move_Å": 2.4, "lesser_sites_passed": 2}, {"top_eV": 4.58, "neighbours_at_the_top_Å": "N 2.35, N 2.37, Al 2.49, Al 2.73, N 2.76", "next_site_eV": 2.6, "neighbours_there_Å": "N 2.36, Al 2.49, N 2.57, Al 2.79, Al 2.82, Al 3.02", "guest_moves_Å": 0.6, "film's_largest_move_Å": 2.4}, {"top_eV": 3.99, "neighbours_at_the_top_Å": "N 2.42, N 2.43, N 2.43, Al 2.60, N 2.62, Al 2.75, Al 2.76", "next_site_eV": 2.34, "neighbours_there_Å": "N 2.39, N 2.43, N 2.58, Al 2.67, Al 2.85", "guest_moves_Å": 3.3, "film's_largest_move_Å": 1.2, "lesser_sites_passed": 1}, {"top_eV": 4.2, "neighbours_at_the_top_Å": "N 2.31, N 2.48, N 2.57, N 2.57, Al 2.68, Al 2.69, Al 2.71, Al 2.90", "next_site_eV": 1.85, "neighbours_there_Å": "N 2.14, N 2.16, N 2.42, Al 2.50, Al 2.53, Al 3.00", "guest_moves_Å": 1.4, "film's_largest_move_Å": 1.4, "lesser_sites_passed": 2}], "film's_bonds_changed_at_the_end": {"broken": {"Al–N": 3}}, "lasting_change_in_the_film_eV": 0.0}}}, "doubts": ["Some of these results are doubtful; see the notes after them."], "notes_on_the_results": {"doubts": ["In cell 2 the guest leaves the film damaged, so a lower way probably exists, which may be a collective one.", "In cell 3 the guest leaves the film damaged, so a lower way probably exists, which may be a collective one."]}, "run_times": ["further relaxations at one charge, in r²SCAN at the searches' cutoff, in our DFT code, 3 runs (109 atoms): 39 to 42 s each on one H100.", "a stretch of the search for hops, in r²SCAN at the searches' cutoff, in our DFT code, 6 runs (109 atoms): 244 to 789 s each on one H100.", "searches for saddles and their ends with a learned potential, and not DFT, 6 runs (109 atoms): 204 to 501 s each on one shared H100.", "saddles from proposed paths, in r²SCAN at the searches' cutoff, in our DFT code, 3 runs (109 atoms): 72 to 88 s each on one H100.", "bands that could complete a lower chain, in r²SCAN at the searches' cutoff, in our DFT code (109 atoms): 37 s on one H100.", "single points in r²SCAN, with the search for lower states, in our DFT code, 12 runs (108 to 109 atoms): 31 to 271 s each on 8 vCPUs (AMD EPYC 9755).", "single points in r²SCAN, then r²SCAN+rVV10, then PBEsol, with the search for lower states, in our DFT code, 7 runs (109 atoms): 47 to 148 s each on 8 vCPUs (AMD EPYC 9755).", "single points in HSE06, then DD-PBE0, with the search for lower states, in our DFT code, 7 runs (109 atoms): 13 to 52 s each on one H100.", "relaxations of the film with the guest taken out, in r²SCAN at the searches' cutoff, in our DFT code, 3 runs (108 atoms): 135 to 210 s each on 4 vCPUs (AMD EPYC 9755)."]}